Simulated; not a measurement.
{"series": "Scattering at the faces of W (bcc), with about 4 Cl atoms on each nm², laid at random and annealed", "what_changes": "the face", "about": "These values are gathered from the members' own records, and the series may have further members that aren't given here. A pair of members is compared in the methods that have both. The methods disagree on it if two put it in opposite orders, each by more than any stated margin, and it's otherwise too close to tell if one is within that margin. Signs are counted likewise. A percentage is null where the mean size is within the margin. Agreement between methods doesn't show that they're right.", "quantities": [{"quantity": "drift_lost", "methods_and_checks": ["Plane-wave PAW DFT in the DFT code gave the probabilities with which the face reflects each Bloch state at the Fermi level of a half-infinite crystal into each other one. Boltzmann's equation then gave what that costs a current along the face, with the crystal's own band velocities and one mean free path for all states. Nothing is fitted. Structures were relaxed in r²SCAN (with rVV10 under a sheet), in cells about 1 nm wide, but for steps and ordered layers. A learned potential first relaxed any defects and roughness, and annealed or melted any cover that was laid at random, which may have ordered. All methods share those structures. Faces and their endings were chosen by their geometry, and not by their energies. drift_lost is 0 for a face that keeps every electron's velocity along it, and 1 for a diffuse one, and it passes 1 where electrons are turned back. One minus it is the specularity that gives a thick film the same resistivity under Fuchs' boundary condition on this crystal's own Fermi surface. That isn't the one that the free-electron formula would fit, nor the share that keeps its wavevector. The added resistivity times the thickness is for one such face on a film that is much thicker than the mean free path, and doesn't depend on that path. Both are means over the current's directions in the face, unless one is named. A point defect's cross-section is the rise in drift_lost over the flat bare face's, times the area for each defect. The atoms are frozen. Left out are roughness on scales beyond the cell, any conduction by surface states or by a covering layer itself, collisions while an electron lingers at the face, and a thin film's own quantised bands. This method missed its lab check. The main method differed from 14 measured rises in resistivity of thin single-crystal films, of 6 elemental metals, by a factor of 1.8 on average (all too low), with a guessed roughness or cover and the other face diffuse. In the one magnet it was over fourfold too low. It differed from 12 measured effects of covering or roughening a face by a factor of 2.0 on average, and on differences between one metal's covers did hardly better than predicting none. Nearly all of those measurements are from one laboratory. No compound has a firm check. Earlier calculations of scattering at faces missed too. For adsorbates in eight small cells, a cutoff of 570 eV, a thicker slab and a denser self-consistent mesh each moved drift_lost by at most 1.5%, four times the summed k-points by at most 3% (but one bare face's by 7%), and a deeper and finer relaxation by at most 6%. Cells 1.5 times as wide moved it by at most 3% for four rough faces and by +13% for an oxidised one, and raised four lone adsorbates' cross-sections by 0 to 23%. A smearing of 0.2 eV can itself change a face's reflections. Quantum wave packets, in tight-binding models fitted to DFT, were run on wide unrelaxed films 4 to 10 nm thick, with a lifetime of 15 fs. Their rise over the bulk's resistivity was the following multiple of this model's for the same finite film: 1.07 to 1.4 for rough Cu(111) and Cu(100), 1.4 to 1.6 for rough Rh(111), 1.6 to 2.4 for rough Mo(100), 0.8 to 0.9 for flat Cu(111), 1.2 to 1.3 for flat Rh(111), and 1.6 to 1.9 for flat Mo(100). On flat Cu(100) they gave a rise of 2 to 4%, where this model gives under 0.5%."], "members": [{"member": "W(110)", "r²SCAN": 0.445, "PBEsol": 0.466, "LAK": 0.412, "PBEsol+SOC": 0.488}, {"member": "W(100)", "note": "In this cell the flat bare face is reconstructed, with its outermost atoms 0.27 Å rms off the crystal's period. It may differ in another cell or when warm.", "r²SCAN": 0.655, "PBEsol": 0.68, "LAK": 0.671, "PBEsol+SOC": 0.621}], "agreement": {"margin": 0.02, "all methods": {"on_each_member's_sign": {"agree": 2, "disagree": 0}, "on_each_pair's_order": {"agree": 1, "disagree": 0}}, "PBEsol against r²SCAN": {"on_each_member's_sign": {"agree": 2, "disagree": 0}, "on_each_pair's_order": {"agree": 1, "disagree": 0}, "mean_difference": 0.023, "mean_absolute_difference_as_percent_of_the_mean_size": 4.2, "mean_absolute_difference_in_changes_between_members_as_percent_of_their_mean_size": 1.9}, "LAK against r²SCAN": {"on_each_member's_sign": {"agree": 2, "disagree": 0}, "on_each_pair's_order": {"agree": 1, "disagree": 0}, "mean_difference": -0.0085, "mean_absolute_difference_as_percent_of_the_mean_size": 4.5, "mean_absolute_difference_in_changes_between_members_as_percent_of_their_mean_size": 23.3}, "PBEsol+SOC against r²SCAN": {"on_each_member's_sign": {"agree": 2, "disagree": 0}, "on_each_pair's_order": {"agree": 1, "disagree": 0}, "mean_difference": 0.0045, "mean_absolute_difference_as_percent_of_the_mean_size": 7.0, "mean_absolute_difference_in_changes_between_members_as_percent_of_their_mean_size": 36.7}}}, {"quantity": "one face's added resistivity times the film's thickness, in µΩ cm nm", "methods_and_checks": ["Plane-wave PAW DFT in the DFT code gave the probabilities with which the face reflects each Bloch state at the Fermi level of a half-infinite crystal into each other one. Boltzmann's equation then gave what that costs a current along the face, with the crystal's own band velocities and one mean free path for all states. Nothing is fitted. Structures were relaxed in r²SCAN (with rVV10 under a sheet), in cells about 1 nm wide, but for steps and ordered layers. A learned potential first relaxed any defects and roughness, and annealed or melted any cover that was laid at random, which may have ordered. All methods share those structures. Faces and their endings were chosen by their geometry, and not by their energies. drift_lost is 0 for a face that keeps every electron's velocity along it, and 1 for a diffuse one, and it passes 1 where electrons are turned back. One minus it is the specularity that gives a thick film the same resistivity under Fuchs' boundary condition on this crystal's own Fermi surface. That isn't the one that the free-electron formula would fit, nor the share that keeps its wavevector. The added resistivity times the thickness is for one such face on a film that is much thicker than the mean free path, and doesn't depend on that path. Both are means over the current's directions in the face, unless one is named. A point defect's cross-section is the rise in drift_lost over the flat bare face's, times the area for each defect. The atoms are frozen. Left out are roughness on scales beyond the cell, any conduction by surface states or by a covering layer itself, collisions while an electron lingers at the face, and a thin film's own quantised bands. This method missed its lab check. The main method differed from 14 measured rises in resistivity of thin single-crystal films, of 6 elemental metals, by a factor of 1.8 on average (all too low), with a guessed roughness or cover and the other face diffuse. In the one magnet it was over fourfold too low. It differed from 12 measured effects of covering or roughening a face by a factor of 2.0 on average, and on differences between one metal's covers did hardly better than predicting none. Nearly all of those measurements are from one laboratory. No compound has a firm check. Earlier calculations of scattering at faces missed too. For adsorbates in eight small cells, a cutoff of 570 eV, a thicker slab and a denser self-consistent mesh each moved drift_lost by at most 1.5%, four times the summed k-points by at most 3% (but one bare face's by 7%), and a deeper and finer relaxation by at most 6%. Cells 1.5 times as wide moved it by at most 3% for four rough faces and by +13% for an oxidised one, and raised four lone adsorbates' cross-sections by 0 to 23%. A smearing of 0.2 eV can itself change a face's reflections. Quantum wave packets, in tight-binding models fitted to DFT, were run on wide unrelaxed films 4 to 10 nm thick, with a lifetime of 15 fs. Their rise over the bulk's resistivity was the following multiple of this model's for the same finite film: 1.07 to 1.4 for rough Cu(111) and Cu(100), 1.4 to 1.6 for rough Rh(111), 1.6 to 2.4 for rough Mo(100), 0.8 to 0.9 for flat Cu(111), 1.2 to 1.3 for flat Rh(111), and 1.6 to 1.9 for flat Mo(100). On flat Cu(100) they gave a rise of 2 to 4%, where this model gives under 0.5%."], "members": [{"member": "W(110)", "r²SCAN": 6.47, "PBEsol": 6.26, "LAK": 6.73, "PBEsol+SOC": 7.69}, {"member": "W(100)", "note": "In this cell the flat bare face is reconstructed, with its outermost atoms 0.27 Å rms off the crystal's period. It may differ in another cell or when warm.", "r²SCAN": 12.73, "PBEsol": 11.78, "LAK": 15.38, "PBEsol+SOC": 12.54}], "agreement": {"margin": 0.3, "all methods": {"on_each_member's_sign": {"agree": 2, "disagree": 0}, "on_each_pair's_order": {"agree": 1, "disagree": 0}}, "PBEsol against r²SCAN": {"on_each_member's_sign": {"agree": 2, "disagree": 0}, "on_each_pair's_order": {"agree": 1, "disagree": 0}, "mean_difference": -0.58, "mean_absolute_difference_as_percent_of_the_mean_size": 6.0, "mean_absolute_difference_in_changes_between_members_as_percent_of_their_mean_size": 11.8}, "LAK against r²SCAN": {"on_each_member's_sign": {"agree": 2, "disagree": 0}, "on_each_pair's_order": {"agree": 1, "disagree": 0}, "mean_difference": 1.46, "mean_absolute_difference_as_percent_of_the_mean_size": 15.2, "mean_absolute_difference_in_changes_between_members_as_percent_of_their_mean_size": 38.2}, "PBEsol+SOC against r²SCAN": {"on_each_member's_sign": {"agree": 2, "disagree": 0}, "on_each_pair's_order": {"agree": 1, "disagree": 0}, "mean_difference": 0.515, "mean_absolute_difference_as_percent_of_the_mean_size": 7.3, "mean_absolute_difference_in_changes_between_members_as_percent_of_their_mean_size": 22.5}}}]}